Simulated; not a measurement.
{"formula": "Y2PdAgGa4", "space_group": "Amm2", "property": "orbital make-up of the electronic states", "method": {"name": "r²SCAN, with Löwdin's projections of the states", "program": "our DFT code", "known_error": "In our tests on 61 crystals, our DFT code and VASP agreed within 0.05 eV on a centre and 1 point on a share nine times in ten, but another choice of orbitals often changes a share by 10 to 60% of itself, and typically moves a centre by 0.1 eV, or by 0.3 for an early metal's d and 0.7 for a metal's p."}, "notes": ["Our DFT code projects the states on free atoms' orbitals, made orthogonal by Löwdin's method, and our own script averages over energy, so counts and shares are approximate.", "A shell's centre is the mean energy of the middle 80% of its filled states, over all its element's atoms, and its marks are the means around their 10% and 90% points. Its count includes its share of the bonds, so a formally empty shell has one too.", "Energies are from the Fermi level, and states are counted down to −12 eV, or −17 for Y 4d, Ga 4s and Ga 4p. A shell may have gaps between its marks, so its centre is a mean and needn't be a level. Weight in a distant band can pull a mark far out, and the centre too.", "Densities of states are of both spins, and are converged to about 5%, except beside narrow peaks and in dips. Those at the Fermi level are averaged over about 0.1 eV, so beside a steep edge they take in its tail.", "The rest of the states lies in shells that aren't named, such as most elements' outer s, or in no orbital, as between the atoms. Most metals' empty p shells aren't projected on, so their neighbours' counts and shares take in part of that weight.", "The d shell of Y is wide enough to take in part of the neighbours' states, so its weight in the filled states and at the Fermi level can be too high."], "structure": {"cell": {"a": 6.561, "b": 4.476, "c": 10.208}, "sites": [["Y", "2a", 0, 0, 0], ["Y", "2b", 0.5, 0, 0.1826], ["Pd", "2a", 0, 0, 0.2911], ["Ag", "2b", 0.5, 0, 0.889], ["Ga", "4c", 0.193, 0, 0.7123], ["Ga", "4c", 0.2999, 0, 0.4677]], "relaxed_in": "r²SCAN", "starting_structure": "a calculated one from the Open Quantum Materials Database"}, "values": {"filled_shells": {"Y 4d": {"electrons_per_atom": 2.1, "centre_eV": -2.52, "lower_mark_eV": -7.0, "upper_mark_eV": -0.4}, "Pd 4d": {"electrons_per_atom": 9.2, "centre_eV": -3.49, "lower_mark_eV": -4.7, "upper_mark_eV": -2.1}, "Ag 4d": {"electrons_per_atom": 9.6, "centre_eV": -5.72, "lower_mark_eV": -6.5, "upper_mark_eV": -4.6}, "Ga 4s": {"electrons_per_atom": 1.1, "centre_eV": -6.83, "lower_mark_eV": -9.2, "upper_mark_eV": -2.3}, "Ga 4p": {"electrons_per_atom": 2.3, "centre_eV": -3.01, "lower_mark_eV": -7.1, "upper_mark_eV": -0.7}}, "states_at_the_fermi_level_per_eV_per_atom": 0.26, "mean_states_per_eV_per_atom_in_ranges_from_the_fermi_level": {"−1.5 to 0 eV": 0.48, "−0.3 to 0 eV": 0.29, "0 to 0.3 eV": 0.3, "0 to 1.5 eV": 0.35}, "shares_at_the_fermi_level_percent": {"Y 4d": 49, "Ga 4p": 33, "Pd 4d": 6, "Ga 4s": 4, "Ag 4d": 2, "the rest": 5}, "states_at_the_fermi_level_per_eV_per_atom_of_its_element": {"Y 4d": 0.5, "Pd 4d": 0.12, "Ag 4d": 0.049, "Ga 4s": 0.022, "Ga 4p": 0.17}}, "ground_state": {"method": "r²SCAN", "program": "our DFT code", "energy_above_hull_meV_per_atom": 31, "magnetic_order": "none"}, "notes_on_the_results": {"notes": ["Within 1.5 eV of the Fermi level the density of states, per eV and atom and averaged over about 0.1 eV, is highest (0.67) at −1.45 eV. It stays above half of that from −1.98 to −0.33 eV, which reaches beyond those 1.5 eV. Within 1.5 eV of the Fermi level it is lowest (0.25) at +0.05 eV."]}, "run_times": {"this_property": ["Our DFT code, r²SCAN single point with density of states (8 atoms, 486 k-points, 2,560-point k-mesh for the density of states): 46 s on 16 vCPUs (AMD EPYC)."]}}